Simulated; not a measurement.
{"formula": "Sr2Cu3ZnAs4", "space_group": "P-4m2", "property": "electric field gradients and quadrupole couplings", "method": {"name": "r²SCAN", "program": "dft", "known_error": "In our tests on 74 crystals, 83 quadrupole couplings of various elements lay typically 10% from the measured ones, and within 25% four times in five, though small ones can be far off."}, "notes": ["The gradients are for atoms at rest. Vzz is the tensor's principal value of largest size. A coupling is the size of eQVzz/h, for the isotope's tabulated quadrupole moment Q (Stone, IAEA, INDC(NDS)-0833, 2021). A site's number counts its element's sites in the structure's order."], "caution": "Some of these results are doubtful; see the notes after them.", "structure": {"cell": {"a": 4.326, "c": 10.204}, "sites": [["Sr", "2g", 0, 0.5, 0.2556], ["Cu", "1a", 0, 0, 0], ["Cu", "2g", 0, 0.5, 0.6214], ["Zn", "1b", 0.5, 0.5, 0], ["As", "1c", 0.5, 0.5, 0.5], ["As", "1d", 0, 0, 0.5], ["As", "2g", 0, 0.5, 0.8622]], "relaxed_in": "r²SCAN", "starting_structure": "a calculated one from the Alexandria database"}, "values": {"sites": {"Sr": {"Vzz_1e21_V_per_m2": 1.52, "asymmetry": 0.61, "isotope": "87Sr", "quadrupole_coupling_size_MHz": 11.2, "highest_NQR_line_MHz": 1.81}, "Cu1": {"Vzz_1e21_V_per_m2": -0.78, "asymmetry": 0.0, "Vzz_axis": "along c", "isotope": "63Cu", "quadrupole_coupling_size_MHz": 4.16, "highest_NQR_line_MHz": 2.08}, "Cu2": {"Vzz_1e21_V_per_m2": -1.97, "asymmetry": 0.2, "Vzz_axis": "along c (towards a neighbouring As)", "isotope": "63Cu", "quadrupole_coupling_size_MHz": 10.5, "highest_NQR_line_MHz": 5.28}, "Zn": {"Vzz_1e21_V_per_m2": -0.4, "asymmetry": 0.0, "isotope": "67Zn", "quadrupole_coupling_size_MHz": 1.17, "highest_NQR_line_MHz": 0.352}, "As1": {"Vzz_1e21_V_per_m2": -19.1, "asymmetry": 0.0, "isotope": "75As", "quadrupole_coupling_size_MHz": 144, "highest_NQR_line_MHz": 71.9}, "As2": {"Vzz_1e21_V_per_m2": -20.0, "asymmetry": 0.0, "isotope": "75As", "quadrupole_coupling_size_MHz": 150, "highest_NQR_line_MHz": 75.1}, "As3": {"Vzz_1e21_V_per_m2": -4.57, "asymmetry": 0.44, "isotope": "75As", "quadrupole_coupling_size_MHz": 34.4, "highest_NQR_line_MHz": 17.7}}}, "ground_state": {"method": "r²SCAN", "program": "dft", "energy_above_hull_meV_per_atom": 25, "magnetic_order": "none"}, "notes_on_the_results": {"notes": ["By Löwdin's projections, Cu1's d orbitals hold 9.81 electrons, and dxy + dx²−y² − (dxz + dyz)/2 − dz² is +0.01, with z along the axis of Vzz; Cu2's d orbitals hold 9.72 electrons, and dxy + dx²−y² − (dxz + dyz)/2 − dz² is −0.02, with z along the axis of Vzz. These counts move charge from anions to cations, so they compare only between sites with like neighbours, and to about 0.03 electron. A positive imbalance makes Vzz more positive, but uneven p orbitals, which aren't counted, often outweigh it.", "At Sr, Zn, As1, As2 and As3, a coarser mesh of k-points may change the gradient by up to a quarter, or by 0.04 × 10²¹ V/m² where it is small."]}, "run_times": {"this_property": ["r²SCAN single point with electric field gradients (10 atoms, 2,048 k-points): 31 s on 16 vCPUs (AMD EPYC).", "r²SCAN single point with electric field gradients (10 atoms, 968 k-points): 55 s on 4 vCPUs (AMD EPYC).", "r²SCAN single point (10 atoms, 486 k-points): 64 s on 4 vCPUs (AMD EPYC).", "Together these used 16 vCPU-minutes."]}}